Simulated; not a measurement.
{"formula": "RbPu2F11", "space_group": "Ibam", "property": "a calculation that gave no result", "of": {"calculation": "relaxation and ground state"}, "method": {"name": "r²SCAN", "program": "dft"}, "structure": {"left_out_as_possibly_compressed": true, "relaxed_in": null, "starting_structure": "a calculated one from the Alexandria database"}, "notes_on_the_results": {"notes": ["The electrons settled in another state when the bands were calculated."]}, "run_times": {"relaxation_and_ground_state": ["The learned potential PET-OMat, first guess at the structure, which DFT may not use (28 atoms): 13 s on 4 vCPUs (AMD EPYC).", "r²SCAN single point, 5 runs (28 atoms, 16 k-points): from 60 s (light settings) to 2.9 min (spin-polarised, light settings) on 4 vCPUs, summing to 12 min.", "r²SCAN single point, 20 runs: from 43 s (28 atoms, 16 k-points, spin-polarised, light settings) to 3.9 min (56 atoms, 8 k-points, spin-polarised, light settings) on 16 vCPUs, summing to 39 min.", "r²SCAN relaxation, 8 runs (28 atoms, spin-polarised): from 2.1 min (4×4×4 k-mesh, 4 steps) to 12 min (45 k-points, 16 steps) on 16 vCPUs, summing to 44 min.", "r²SCAN relaxation, with its SCF unconverged (28 atoms, 16 k-points, spin-polarised): 1.8 min on 16 vCPUs (AMD EPYC).", "r²SCAN single point with band energies, 4 runs (28 atoms, 4×4×4 k-mesh, bands at 68 k-points, spin-polarised): 4.7 to 11 min each on 16 vCPUs, summing to 32 min.", "r²SCAN single point with band energies (28 atoms, 4×4×4 k-mesh, bands at 68 k-points, spin-polarised): 2.5 min on 32 vCPUs (AMD EPYC).", "Together these used 33 vCPU-hours."]}}